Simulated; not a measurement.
{"formula": "Na3NiPd2O6", "space_group": "C2/m", "property": "a calculation that gave no result", "of": {"calculation": "a fit to the energies of spin orders", "settings": {"transition": "Néel"}}, "method": {"name": "a fit to the energies of spin orders, for the crystal as relaxed in r²SCAN+U (U = 2.4 eV on Ni)", "program": "The DFT code for the ground state"}, "notes": ["The remaining notes are on the crystal's structure and ground state.", "In our tests on oxides of divalent Mn or Ni, the gap in r²SCAN with a U was mostly too narrow, by up to 1.8 eV.", "r²SCAN+U can choose the wrong magnetic order, or give one to a crystal that really has none."], "structure": {"cell": {"a": 5.297, "b": 9.468, "c": 5.482, "beta": 108.52}, "sites": [["Na", "2a", 0, 0, 0], ["Na", "4g", 0, 0.3354, 0], ["Ni", "2d", 0, 0.5, 0.5], ["Pd", "4h", 0, 0.1679, 0.5], ["O", "4i", 0.2281, 0, 0.7013], ["O", "8j", 0.242, 0.3328, 0.7048]], "relaxed_in": "r²SCAN+U (U = 2.4 eV on Ni)", "starting_structure": "a calculated one from the Alexandria database"}, "ground_state": {"method": "r²SCAN+U", "program": "dft", "energy_above_hull_meV_per_atom": 37, "magnetic_order": "antiferromagnetic"}, "notes_on_the_results": {"notes": ["The calculation in r²SCAN+U (U = 2.4 eV on Ni) gave no ordering temperature. The couplings were to be fitted to the energies of collinear orders. 15 runs were made, in cells of up to 24 atoms, of which 4 are left out, for moments that changed their sizes or directions. The k-meshes have 144 to 288 points. That leaves too few to fix the couplings, so there are no values. Spins that turn over or change size with their order don't follow a Heisenberg model."]}, "run_times": {"this_calculation": ["r²SCAN+U single point, 15 runs (spin-polarised): from 19 s (12 atoms, 288 k-points) to 90 s (24 atoms, 144 k-points) on 16 vCPUs, summing to 9.7 min."]}}